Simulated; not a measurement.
{"formula": "BaSn2S3", "space_group": "C2/c", "property": "spin–orbit splittings at the band edges", "method": {"name": "r²SCAN with spin–orbit coupling", "program": "dft", "known_error": "In our tests on 11 semiconductors with no atom heavier than tellurium, r²SCAN's split-off energies were typically 5% under the measured ones (in Carrier and Wei, arXiv:cond-mat/0403409), while its gaps are usually too narrow, and its spin splittings have had only one test against measurement (Sakano et al., arXiv:1205.3005)."}, "notes": ["The bands, and so the gap, were made self-consistent with spin–orbit coupling, with no atom moved.", "The crystal has an inversion, which with time reversal keeps every level twofold, so no band's spins are split.", "Coordinates of k are in the reciprocal axes of the conventional cell.", "The remaining notes are on the crystal's structure and ground state.", "The gap in r²SCAN+rVV10 is typically 20 to 30% too narrow, by our tests."], "values": {"r²SCAN_gap_without_the_coupling_eV": 1.2, "r²SCAN_gap_with_the_coupling_eV": 1.18, "valence_top_at": "near k = (0, 0.6, 0.01)", "conduction_bottom_at": "near k = (0, 0.48, 0.01)", "valence_spin_splitting_meV": 0, "valence_spin_splitting_coefficient_α_eV_Å": 0, "conduction_spin_splitting_meV": 0, "conduction_spin_splitting_coefficient_α_eV_Å": 0}, "structure": {"cell": {"a": 13.216, "b": 6.278, "c": 8.673, "beta": 108.75}, "sites": [["Ba", "4e", 0, 0.0083, 0.25], ["Sn", "8f", 0.1653, 0.4968, 0.0371], ["S", "4e", 0, 0.5134, 0.25], ["S", "8f", 0.1735, 0.0959, 0.0897]], "relaxed_in": "r²SCAN+rVV10", "starting_structure": "a calculated one from the Alexandria database"}, "ground_state": {"method": "r²SCAN+rVV10", "program": "dft", "energy_above_hull_meV_per_atom": 104, "magnetic_order": "none"}, "notes_on_the_results": {"notes": ["Without the coupling, neither edge is a threefold level that lies clear of the other bands, so no split-off energy is given.", "The remaining notes are on the crystal's structure and ground state.", "The crystal lies 104 meV per atom above another structure of this formula, a measured one (COD 2106925) in space group P2_1/m."]}, "run_times": {"this_property": ["r²SCAN single point, 2 runs (12 atoms): 14 s (30 k-points) and 31 s (120 k-points) on 4 vCPUs (Intel Xeon).", "r²SCAN single point with band energies (12 atoms, 30 k-points, bands at 79 k-points): 9 s on 16 vCPUs (AMD EPYC).", "r²SCAN single point with band energies (12 atoms, 30 k-points, bands at 38 k-points): 32 s on 4 vCPUs (Intel Xeon).", "r²SCAN+SOC single point with band energies (12 atoms, 30 k-points, with a search for the band edges over many further k-points): 13 s on 16 vCPUs (AMD EPYC).", "Together these used 11 vCPU-minutes."]}}